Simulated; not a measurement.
{"formula": "Sr2Pd3Zn6", "space_group": "P-62m", "property": "optical response and colour of a metal", "method": {"name": "r²SCAN", "program": "dft", "known_error": "In our tests on 21 metals, its reflectance near 633 nm missed the measured one by 4 percentage points in the median, but by 19 to 28 in copper, TiN and AuAl₂, and in an earlier test by 38 in VN."}, "notes": ["The spectrum is that of independent particles, without local fields or spin–orbit coupling. The free electrons' damping isn't calculated, but taken as 0.1 eV. The transitions between bands are smeared by 0.1 eV, and their lifetimes, which would smooth peaks and dips, are left out.", "A reflectance is a flat surface's at normal incidence, and the colour is that of its mirror reflection in daylight. They and ε are means over polarisations. The film is free-standing and has that mean ε, and the sunlight is AM1.5G. The sphere is far smaller than the wavelength, and a value for a range is a mean over photon energy.", "The lowest plasmon is taken as the first energy at which ε₁ rises through zero with an ε₂ under 2, or under 5 if that zero is sharp. The strongest peak of energy loss can lie far higher."], "values": {"unscreened_plasma_energy_of_free_electrons_eV": 5.2, "least_unscreened_plasma_energy_over_polarisations_eV": 5.08, "polarisation_of_plasmon_and_onset": "none, as they are those of the mean ε", "lowest_plasmon_eV": 6.74, "interband_onset_eV": null, "reflectance_percent": {"450 nm": 66, "550 nm": 68, "633 nm": 70, "650 nm": 70}, "permittivity_at_633_nm": {"ε1": -13, "ε2": 15}, "interband_ε2": {"0.5 eV": 92, "0.75 eV": 46, "1 eV": 26, "1.25 eV": 31, "1.5 eV": 23, "2 eV": 14, "3 eV": 6.3, "5 eV": 3.3}, "plasmonic_quality_−ε1/ε2_at_633_nm": 0.9, "colour_CIELAB": {"L*": 86, "a*": -1, "b*": 2, "C*": 2}, "sunlight_absorbed_by_an_opaque_piece_percent": 28, "daylight_through_a_10_nm_film_percent": 28, "width_of_hyperbolic_range_eV": 0.0, "absorption_of_a_small_sphere_in_water_um2_per_um3": {"400 to 700 nm": 21, "700 to 1350 nm": 4.2}, "mean_interband_ε2_from_800_to_2500_nm": 39}, "structure": {"cell": {"a": 7.742, "c": 4.153}, "sites": [["Sr", "2c", "1/3", "2/3", 0], ["Pd", "3g", 0.3793, 0, 0.5], ["Zn", "3f", 0.1892, 0, 0], ["Zn", "3g", 0.7212, 0, 0.5]], "relaxed_in": "r²SCAN", "starting_structure": "a calculated one from the Alexandria database"}, "ground_state": {"method": "r²SCAN", "program": "dft", "energy_above_hull_meV_per_atom": 79, "magnetic_order": "none"}, "notes_on_the_results": {"notes": ["The free electrons' plasma energy is 5.20 eV (5.1 across c and 5.4 along c). With the transitions between bands, the lowest plasmon lies at 6.74 eV, where the mean ε₁ rises through zero and ε₂, with the free electrons' part, is 1.8. By axis, the lowest plasmons are: 6.96 eV across c and 6.47 eV along c.", "The mean ε₂ of the transitions between bands is already over 1 at 0.3 eV, the lowest energy that is looked at, so no onset is given. A clear window, in which it stays under 1 just above the plasmon, is looked for only where the plasmon lies under 5 eV.", "At 633 nm, depending on the polarisation, it reflects 66% across c and 76% along c, a contrast of 10 points.", "The absorption of a small sphere of it in water has no strong, clear peak between 0.5 and 5 eV, but rises to 135 μm² per μm³ by 5 eV. The sphere's plasmon needs ε₁ near −3.5 and a small ε₂.", "From 6.48 eV to 6.95 eV, ε₁ is negative for one polarisation and positive for another. But to count as hyperbolic it has to be larger in size than ε₂ in both, and no such range is 0.05 eV wide. Within that stretch it comes nearest at 6.62 eV, where ε is −0.39 + 1.9i across c and 0.32 + 1.5i along c."]}, "run_times": {"this_property": ["r²SCAN single point with independent-particle optics (11 atoms, 396 k-points, 165 bands, k·p interpolation between the k-points): 78 s on 4 vCPUs (AMD EPYC)."]}}